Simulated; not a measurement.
{"formula": "RaAu2F12", "space_group": "P-4m2", "property": "spin–orbit splittings at the band edges", "method": {"name": "r²SCAN with spin–orbit coupling", "program": "dft", "known_error": "In our tests on 11 semiconductors with no atom heavier than tellurium, r²SCAN's split-off energies were typically 5% under the measured ones (in Carrier and Wei, arXiv:cond-mat/0403409), while its gaps are usually too narrow, and its spin splittings have had only one test against measurement (Sakano et al., arXiv:1205.3005)."}, "notes": ["The bands, and so the gap, were made self-consistent with spin–orbit coupling, with no atom moved.", "The remaining notes are on the crystal's structure and ground state.", "Rough estimates, from structures that learned potentials relaxed, put some other structures of this formula higher, and DFT didn't calculate them.", "Nearly all the compounds of Ra from which the hull is built are copies of like elements' compounds, so a missing competing phase is likelier than usual.", "In our tests on compounds of Rh, Ir, Pd, Pt or Au with oxygen or a halogen, the gap in r²SCAN+rVV10 was typically 30 to 50% narrower than HSE06's, which may itself be too wide."], "values": {"r²SCAN_gap_without_the_coupling_eV": 2.44, "r²SCAN_gap_with_the_coupling_eV": 2.35, "valence_top_at": "Γ", "conduction_bottom_at": "Γ", "valence_spin_splitting_meV": 0, "valence_spin_splitting_coefficient_α_eV_Å": "under 0.05", "conduction_spin_splitting_meV": 0, "conduction_spin_splitting_coefficient_α_eV_Å": "under 0.05"}, "structure": {"cell": {"a": 6.309, "c": 6.537}, "sites": [["Ra", "1a", 0, 0, 0], ["Au", "2g", 0, 0.5, 0.2917], ["F", "2g", 0, 0.5, -0.0033], ["F", "2g", 0, 0.5, 0.5809], ["F", "8l", 0.206, 0.2779, 0.2835]], "relaxed_in": "r²SCAN+rVV10", "starting_structure": "a guess, made by putting other elements into another crystal's structure, with its cell estimated from like compounds, by learned potentials and a fit to DFT's volumes"}, "ground_state": {"method": "r²SCAN+rVV10", "program": "dft", "energy_above_hull_meV_per_atom": 0, "magnetic_order": "none"}, "notes_on_the_results": {"notes": ["Without the coupling, neither edge is a threefold level that lies clear of the other bands, so no split-off energy is given.", "Spins at the valence edge: the band's two branches lie within 1 meV of each other. Near Γ they have no splitting that is linear in k, or one with a coefficient under 0.05 eV Å.", "Spins at the conduction edge: the band's two branches lie within 1 meV of each other. Near Γ they have no splitting that is linear in k, or one with a coefficient under 0.05 eV Å. The fit gives about 0.010, which is too small to be resolved here."]}, "run_times": {"this_property": ["r²SCAN single point, 2 runs (15 atoms): 24 s (36 k-points) and 59 s (150 k-points) on 4 vCPUs (Intel Xeon).", "r²SCAN single point with band energies, 2 runs (15 atoms, 36 k-points): 39 s (bands at 21 k-points) and 60 s (bands at 46 k-points) on 4 vCPUs (Intel Xeon).", "r²SCAN+SOC single point with band energies (15 atoms, 36 k-points, with a search for the band edges over many further k-points): 4.5 min on 16 vCPUs (Intel Xeon).", "Together these used 83 vCPU-minutes."]}}